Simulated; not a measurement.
{"formula": "ScPd4Sb", "space_group": "C2/m", "property": "plasma frequency and Fermi velocity", "method": {"name": "r²SCAN", "program": "The DFT code and BoltzTraP2 26.3.1", "known_error": "In our tests on 28 metals, its plasma frequencies missed the measured ones by 13% in the median and were mostly too high, most of all in the magnets Fe and FeSn, at 1.7 and 2.6 times the measured."}, "notes": ["BoltzTraP2 interpolated the bands from 583 irreducible k-points. The sums over the Fermi surface are at 300 K, without spin–orbit coupling. The plasma frequency is Drude's, unscreened. All electrons are taken to have one mean free path λ, which isn't calculated. Correlations that make electrons heavier are left out."], "structure": {"cell": {"a": 4.755, "b": 8.845, "c": 4.779, "beta": 99.11}, "sites": [["Sc", "2a", 0, 0, 0], ["Pd", "4g", 0, 0.3378, 0], ["Pd", "4h", 0, 0.1633, 0.5], ["Sb", "2d", 0, 0.5, 0.5]], "relaxed_in": "r²SCAN", "starting_structure": "a calculated one from the Alexandria database"}, "values": {"plasma_frequency_eV": 4.69, "rms_fermi_velocity_1e5_m_per_s": 6.12, "resistivity_times_mean_free_path_1e-16_ohm_m2": 14.4, "lowest_plasma_frequency_eV": 4.02, "highest_plasma_frequency_eV": 5.67, "resistivity_times_mean_free_path_along_best_axis_1e-16_ohm_m2": 10.1, "resistivity_times_mean_free_path_along_worst_axis_1e-16_ohm_m2": 19.5}, "ground_state": {"method": "r²SCAN", "program": "dft", "energy_above_hull_meV_per_atom": 71, "magnetic_order": "none"}, "notes_on_the_results": {"notes": ["The plasma frequency is 5.67 eV at 17° from c, 4.21 at 17° from the normal to the bc plane and 4.02 along b, with a root mean square of 4.69. On their own k-mesh, these sums have 0.37 states per eV and atom at the Fermi level.", "The resistivity times λ is 10.1 × 10⁻¹⁶ Ω m² at 14° from c, 17.2 at 14° from the normal to the bc plane and 19.5 along b, with a harmonic mean of 14.4."]}, "run_times": {"this_property": ["r²SCAN single point with band energies, 3 runs (6 atoms, 8×8×8 k-mesh): from 7 s (bands at 214 k-points) to 11 s (bands at 320 k-points) on 16 vCPUs (AMD EPYC), summing to 28 s.", "BoltzTraP2, band interpolation and Boltzmann transport, 2 runs (6 atoms, 4 bands): 6 s (214 irreducible k-points) and 7 s (583 irreducible k-points) on 4 vCPUs (Intel Xeon).", "Together these used 8.3 vCPU-minutes."]}}